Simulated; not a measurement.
{"material": "amorphous Cu₄₆Zr₄₆Al₈", "nominal_atomic_percent": {"Al": 8.0, "Cu": 46.0, "Zr": 46.0}, "how_its_cells_were_made": "The learned potential PET-MAD-S 1.6 cooled 6 melts of about 100 atoms (starting temperature 2000 to 2400 K) at 23 to 26 K/ps, with its pressure corrected to DFT's, to 45% of their starting temperature, and then to 300 K in a few ps. VASP, in r²SCAN at one k-point, without spin, then relaxed each glass's atoms and volume at 0 K. So fast a quench leaves more disorder than a real glass has, and the composition may really crystallise or unmix.", "cell": "Number 2 of 6. One cell's values scatter about the glass's.", "atoms_in_the_cell": {"Al": 8, "Cu": 46, "Zr": 46}, "structure": {"method": "A learned potential's quench, relaxed in r²SCAN by VASP.", "cubic_cell_side_angstrom": 11.989, "positions_angstrom": {"Al": [[1.03, 10.32, 3.32], [9.18, 3.08, 11.06], [7.94, 0.27, 5.63], [2.05, 3.86, 11.88], [5.22, 6.65, 1.92], [5.75, 4.78, 3.71], [6.33, 3.4, 10.8], [9.56, 6.64, 1.66]], "Cu": [[0.56, 0.23, 7.91], [4.68, 3.09, 6.86], [1.67, 5.72, 4.97], [11.17, 7.67, 7.4], [7.17, 7.76, 0.81], [2.45, 10.34, 5.37], [11.23, 5.83, 3.59], [2.72, 1.66, 0.84], [3.33, 3.38, 4.57], [1.43, 11.62, 1.09], [9.82, 5.54, 11.34], [8.32, 0.07, 8.13], [0.46, 11.67, 5.47], [1.34, 6.8, 2.81], [8.51, 8.39, 2.92], [6.55, 4.5, 5.93], [2.04, 6.11, 10.64], [5.69, 0.51, 6.94], [10.75, 3.38, 4.23], [5.65, 4.49, 8.64], [6.91, 0.1, 3.23], [9.01, 8.34, 8.29], [7.42, 3.13, 2.97], [8.68, 4.93, 6.9], [0.44, 2.74, 7.87], [2.07, 4.02, 6.63], [9.44, 10.27, 9.85], [2.91, 6.08, 0.98], [3.29, 10.41, 2.28], [4.04, 8.37, 0.53], [3.51, 5.53, 3.33], [4.91, 0.37, 1.92], [9.91, 3.42, 8.35], [7.61, 10.05, 4.44], [11.18, 8.28, 2.67], [7.68, 1.26, 10.2], [8.02, 4.77, 9.56], [9.55, 0.06, 11.85], [11.13, 11.03, 1.62], [6.23, 11.5, 9.19], [9.99, 5.97, 8.7], [8.44, 2.88, 5.21], [4.99, 1.38, 11.72], [0.89, 2.52, 5.23], [8.52, 10.76, 1.9], [4.08, 6.55, 8.74]], "Zr": [[9.88, 9.14, 0.27], [5.57, 8.88, 9.96], [11.82, 1.79, 0.27], [11.81, 4.17, 10.02], [1.3, 3.98, 2.78], [5.19, 6.07, 11.05], [7.34, 1.55, 0.88], [5.92, 9.72, 2.1], [0.4, 8.04, 5.09], [4.6, 3.57, 1.35], [3.64, 11.01, 8.54], [8.12, 7.36, 10.47], [6.75, 6.75, 7.68], [1.23, 8.83, 0.82], [0.13, 6.05, 0.58], [11.31, 4.91, 6.29], [11.48, 7.9, 10.03], [9.35, 1.09, 3.01], [0.36, 10.79, 10.65], [7.42, 4.92, 1.0], [10.54, 1.52, 6.27], [4.14, 5.61, 6.09], [2.84, 0.81, 3.51], [7.42, 2.58, 7.7], [4.94, 10.86, 4.86], [2.81, 1.2, 6.58], [10.28, 10.51, 7.23], [7.16, 10.76, 11.46], [0.08, 1.16, 3.14], [1.53, 6.5, 7.81], [10.53, 1.02, 9.48], [4.75, 1.68, 9.17], [2.6, 8.58, 9.98], [1.86, 1.36, 10.02], [4.09, 8.58, 6.88], [6.19, 7.65, 4.66], [2.99, 4.11, 9.09], [9.24, 7.82, 5.62], [8.58, 5.38, 4.14], [5.61, 1.97, 4.58], [10.24, 10.52, 4.2], [7.02, 9.81, 7.2], [3.38, 8.23, 3.71], [1.08, 9.71, 7.64], [10.12, 3.79, 1.72], [3.72, 11.02, 11.68]]}}, "density": {"method": "The volume that VASP's r²SCAN gave after the learned potential's quench.", "known_error": "Against 31 measured amorphous metals it was 3% high on average, and its root-mean-square error in a change was 9%.", "g_per_cm3": 7.07}, "resistivity": {"method": "Calculated by the Kubo–Greenwood formula, in r²SCAN without spin, by our plane-wave PAW DFT code, at 500 eV on a shifted 3×3×3 mesh. The formula's delta function is broadened to a half-width of 0.1 eV at 1/e of its height. The conductivity is averaged over the axes. The structure is VASP's relaxed one, with no thermal motion, so the temperature enters only by the Fermi function. Spin–orbit coupling, localisation beyond the cell, and a real sample's impurities, voids and surfaces are left out.", "known_error": "It narrowly missed our bar on 93 measured amorphous metals with under 40% of Mn, Fe and Co. It was about 10% low on average, and the root-mean-square error of the logarithm was 26% (32% among films), against 53% for one constant. By a split made afterwards, the 71 that are based on transition metals give 21% against 28%, with 83% of clearly different pairs in the right order, where our bar is 85%. All ten that measure over 300 µΩ cm came out at 0.4 to 0.7 of that. Only one of the 93 held nitrogen, and none was a boride or phosphide of an early transition metal.", "at_300_k_microohm_cm": 167.0, "at_other_broadenings_microohm_cm": {"0.05 eV": 174.0, "0.2 eV": 160.0, "0.4 eV": 159.0}, "notes_on_the_results": {"cautions": ["Among the checked alloys that were calculated at 100 to 200 µΩ cm, one constant did as well as this method (22%), so a small difference from another such alloy may not be real."]}}, "density_of_states": {"method": "Our sums over the same levels, in r²SCAN without spin, by our plane-wave PAW DFT code, each broadened by exp(−x²/s²) with s = 0.15 eV, and counting both spins.", "known_error": "It wasn't checked against measurements. A measured Sommerfeld coefficient is larger than the bare one, by the electrons' coupling to vibrations and spins.", "at_the_fermi_level_per_ev_and_atom": 0.78}, "run_times": ["r²SCAN ground state and Kubo–Greenwood sums in our DFT code (100 atoms): 304 s on 16 vCPUs (AMD EPYC)."]}